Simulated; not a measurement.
{"formula": "KHAs2O6", "space_group": "P2_1/c", "property": "infrared spectrum", "method": {"name": "r²SCAN, from the harmonic vibrations at Γ and the Born charges", "program": "dft", "known_error": "In our tests of r²SCAN on 200 measured infrared and Raman lines of 41 crystals, half of the frequencies were within 1.6% and nine in ten within 7%, soft ones worst, but no intensity was compared with a measurement."}, "notes": ["By symmetry, the optical modes are 30Ag + 30Bg, seen in Raman spectra alone; and 29Au + 28Bu, seen in infrared spectra alone.", "Only a few kinds of bond are examined in naming a mode's motion, so it may also stretch others.", "The lines are at their harmonic, transverse frequencies. Stability away from Γ wasn't calculated. Intensities are areas, averaged over directions and for a mole of the formula as it's written. A relative one has the largest as 100, and is null where symmetry forbids the line. Brackets give the direction of the field that is absorbed. Only the main shares of the kinetic energy are given.", "Harmonic stretches of bonds to H lie several per cent above the real ones.", "The remaining notes are on the crystal's structure and ground state.", "The gap in r²SCAN is typically 20 to 30% too narrow, by our tests."], "values": {"infrared_active_lines": 57, "strongest_line_cm-1": 3225, "its_intensity_km_per_mol": 1816, "total_intensity_km_per_mol": 7733, "highest_polar_longitudinal_frequency_cm-1": 3266, "lines": [{"frequency_cm-1": 46, "symmetry": "Bg", "relative_intensity": null, "raman_active": true, "kinetic_energy": "O 74%"}, {"frequency_cm-1": 65, "symmetry": "Ag", "relative_intensity": null, "raman_active": true, "kinetic_energy": "O 49%, As 27%, K 23%"}, {"frequency_cm-1": 65, "symmetry": "Au (∥ b)", "relative_intensity": 0, "raman_active": false, "kinetic_energy": "As 44%, O 36%, K 20%"}, {"frequency_cm-1": 66, "symmetry": "Bg", "relative_intensity": null, "raman_active": true, "kinetic_energy": "O 51%, As 42%"}, {"frequency_cm-1": 74, "symmetry": "Ag", "relative_intensity": null, "raman_active": true, "kinetic_energy": "As 38%, K 32%, O 30%"}, {"frequency_cm-1": 89, "symmetry": "Ag", "relative_intensity": null, "raman_active": true, "kinetic_energy": "K 44%, O 34%, As 21%"}, {"frequency_cm-1": 93, "symmetry": "Bu (⊥ b)", "relative_intensity": 1, "raman_active": false, "kinetic_energy": "K 85%"}, {"frequency_cm-1": 99, "symmetry": "Au (∥ b)", "relative_intensity": 0, "raman_active": false, "kinetic_energy": "K 50%, As 27%, O 23%"}, {"frequency_cm-1": 107, "symmetry": "Bu (⊥ b)", "relative_intensity": 0, "raman_active": false, "kinetic_energy": "K 74%"}, {"frequency_cm-1": 107, "symmetry": "Bg", "relative_intensity": null, "raman_active": true, "kinetic_energy": "K 84%"}, {"frequency_cm-1": 113, "symmetry": "Ag", "relative_intensity": null, "raman_active": true, "kinetic_energy": "K 41%, O 32%, As 26%"}, {"frequency_cm-1": 118, "symmetry": "Au (∥ b)", "relative_intensity": 0, "raman_active": false, "kinetic_energy": "K 48%, O 35%, As 17%"}, {"frequency_cm-1": 124, "symmetry": "Bg", "relative_intensity": null, "raman_active": true, "kinetic_energy": "K 88%"}, {"frequency_cm-1": 126, "symmetry": "Au (∥ b)", "relative_intensity": 0, "raman_active": false, "kinetic_energy": "K 46%, O 29%, As 25%"}, {"frequency_cm-1": 128, "symmetry": "Ag", "relative_intensity": null, "raman_active": true, "kinetic_energy": "K 73%"}, {"frequency_cm-1": 132, "symmetry": "Au (∥ b)", "relative_intensity": 0, "raman_active": false, "kinetic_energy": "K 60%, As 22%, O 18%"}, {"frequency_cm-1": 142, "symmetry": "Bu (⊥ b)", "relative_intensity": 1, "raman_active": false, "kinetic_energy": "K 38%, O 36%, As 25%"}, {"frequency_cm-1": 145, "symmetry": "Bu (⊥ b)", "relative_intensity": 2, "raman_active": false, "kinetic_energy": "K 44%, O 31%, As 25%"}, {"frequency_cm-1": 147, "symmetry": "Bg", "relative_intensity": null, "raman_active": true, "kinetic_energy": "K 79%"}, {"frequency_cm-1": 148, "symmetry": "Au (∥ b)", "relative_intensity": 0, "raman_active": false, "kinetic_energy": "K 48%, O 41%"}, {"frequency_cm-1": 151, "symmetry": "Ag", "relative_intensity": null, "raman_active": true, "kinetic_energy": "K 74%, O 16%"}, {"frequency_cm-1": 170, "symmetry": "Bg", "relative_intensity": null, "raman_active": true, "kinetic_energy": "As 58%, O 24%, K 17%"}, {"frequency_cm-1": 174, "symmetry": "Bu (⊥ b)", "relative_intensity": 1, "raman_active": false, "kinetic_energy": "As 40%, O 33%, K 27%"}, {"frequency_cm-1": 184, "symmetry": "Ag", "relative_intensity": null, "raman_active": true, "kinetic_energy": "O 54%, As 40%"}, {"frequency_cm-1": 191, "symmetry": "Bu (⊥ b)", "relative_intensity": 1, "raman_active": false, "kinetic_energy": "O 71%, As 27%"}, {"frequency_cm-1": 193, "symmetry": "Au (∥ b)", "relative_intensity": 0, "raman_active": false, "kinetic_energy": "O 57%, As 41%"}, {"frequency_cm-1": 195, "symmetry": "Bg", "relative_intensity": null, "raman_active": true, "kinetic_energy": "As 51%, O 42%"}, {"frequency_cm-1": 202, "symmetry": "Ag", "relative_intensity": null, "raman_active": true, "kinetic_energy": "O 59%, As 37%"}, {"frequency_cm-1": 212, "symmetry": "Bg", "relative_intensity": null, "raman_active": true, "kinetic_energy": "O 55%, As 43%"}, {"frequency_cm-1": 214, "symmetry": "Au (∥ b)", "relative_intensity": 0, "raman_active": false, "kinetic_energy": "O 58%, As 34%"}, {"frequency_cm-1": 218, "symmetry": "Bu (⊥ b)", "relative_intensity": 0, "raman_active": false, "kinetic_energy": "O 61%, As 36%"}, {"frequency_cm-1": 222, "symmetry": "Bg", "relative_intensity": null, "raman_active": true, "kinetic_energy": "O 59%, As 39%"}, {"frequency_cm-1": 230, "symmetry": "Ag", "relative_intensity": null, "raman_active": true, "kinetic_energy": "O 53%, As 46%"}, {"frequency_cm-1": 233, "symmetry": "Bu (⊥ b)", "relative_intensity": 1, "raman_active": false, "kinetic_energy": "O 54%, As 46%"}, {"frequency_cm-1": 238, "symmetry": "Au (∥ b)", "relative_intensity": 9, "raman_active": false, "kinetic_energy": "O 71%, As 27%"}, {"frequency_cm-1": 246, "symmetry": "Bg", "relative_intensity": null, "raman_active": true, "kinetic_energy": "As 53%, O 46%"}, {"frequency_cm-1": 247, "symmetry": "Au (∥ b)", "relative_intensity": 0, "raman_active": false, "kinetic_energy": "O 68%, As 29%"}, {"frequency_cm-1": 252, "symmetry": "Ag", "relative_intensity": null, "raman_active": true, "kinetic_energy": "O 55%, As 43%"}, {"frequency_cm-1": 256, "symmetry": "Bu (⊥ b)", "relative_intensity": 7, "raman_active": false, "kinetic_energy": "O 91%"}, {"frequency_cm-1": 258, "symmetry": "Ag", "relative_intensity": null, "raman_active": true, "kinetic_energy": "O 54%, As 44%"}, {"frequency_cm-1": 272, "symmetry": "Bg", "relative_intensity": null, "raman_active": true, "kinetic_energy": "O 69%, As 31%"}, {"frequency_cm-1": 273, "symmetry": "Bu (⊥ b)", "relative_intensity": 0, "raman_active": false, "kinetic_energy": "O 63%, As 36%"}, {"frequency_cm-1": 285, "symmetry": "Ag", "relative_intensity": null, "raman_active": true, "kinetic_energy": "O 78%, As 20%"}, {"frequency_cm-1": 288, "symmetry": "Au (∥ b)", "relative_intensity": 4, "raman_active": false, "kinetic_energy": "O 76%, As 23%"}, {"frequency_cm-1": 304, "symmetry": "Bg", "relative_intensity": null, "raman_active": true, "kinetic_energy": "O 89%"}, {"frequency_cm-1": 311, "symmetry": "Bg", "relative_intensity": null, "raman_active": true, "kinetic_energy": "O 74%, As 25%"}, {"frequency_cm-1": 312, "symmetry": "Ag", "relative_intensity": null, "raman_active": true, "kinetic_energy": "O 81%, As 18%"}, {"frequency_cm-1": 319, "symmetry": "Bu (⊥ b)", "relative_intensity": 4, "raman_active": false, "kinetic_energy": "O 86%"}, {"frequency_cm-1": 323, "symmetry": "Ag", "relative_intensity": null, "raman_active": true, "kinetic_energy": "O 82%, As 16%"}, {"frequency_cm-1": 324, "symmetry": "Au (∥ b)", "relative_intensity": 4, "raman_active": false, "kinetic_energy": "O 66%, As 34%"}, {"frequency_cm-1": 331, "symmetry": "Au (∥ b)", "relative_intensity": 4, "raman_active": false, "kinetic_energy": "O 79%, As 18%"}, {"frequency_cm-1": 338, "symmetry": "Bg", "relative_intensity": null, "raman_active": true, "kinetic_energy": "O 83%", "motion": "shifts OH groups"}, {"frequency_cm-1": 353, "symmetry": "Bu (⊥ b)", "relative_intensity": 4, "raman_active": false, "kinetic_energy": "O 85%"}, {"frequency_cm-1": 354, "symmetry": "Ag", "relative_intensity": null, "raman_active": true, "kinetic_energy": "O 68%, As 31%"}, {"frequency_cm-1": 359, "symmetry": "Bu (⊥ b)", "relative_intensity": 11, "raman_active": false, "kinetic_energy": "O 85%"}, {"frequency_cm-1": 362, "symmetry": "Au (∥ b)", "relative_intensity": 0, "raman_active": false, "kinetic_energy": "O 93%"}, {"frequency_cm-1": 369, "symmetry": "Bg", "relative_intensity": null, "raman_active": true, "kinetic_energy": "O 84%"}, {"frequency_cm-1": 384, "symmetry": "Bu (⊥ b)", "relative_intensity": 3, "raman_active": false, "kinetic_energy": "O 72%, As 25%"}, {"frequency_cm-1": 388, "symmetry": "Bg", "relative_intensity": null, "raman_active": true, "kinetic_energy": "As 56%, O 43%"}, {"frequency_cm-1": 391, "symmetry": "Au (∥ b)", "relative_intensity": 2, "raman_active": false, "kinetic_energy": "O 71%, As 27%"}, {"frequency_cm-1": 404, "symmetry": "Ag", "relative_intensity": null, "raman_active": true, "kinetic_energy": "O 83%, As 17%"}, {"frequency_cm-1": 417, "symmetry": "Ag", "relative_intensity": null, "raman_active": true, "kinetic_energy": "O 77%, As 22%"}, {"frequency_cm-1": 423, "symmetry": "Bg", "relative_intensity": null, "raman_active": true, "kinetic_energy": "O 92%"}, {"frequency_cm-1": 425, "symmetry": "Bu (⊥ b)", "relative_intensity": 28, "raman_active": false, "kinetic_energy": "O 52%, As 48%", "motion": "stretches As–O"}, {"frequency_cm-1": 452, "symmetry": "Au (∥ b)", "relative_intensity": 4, "raman_active": false, "kinetic_energy": "O 67%, As 33%", "motion": "stretches As–O"}, {"frequency_cm-1": 464, "symmetry": "Au (∥ b)", "relative_intensity": 7, "raman_active": false, "kinetic_energy": "O 80%, As 19%"}, {"frequency_cm-1": 478, "symmetry": "Bu (⊥ b)", "relative_intensity": 0, "raman_active": false, "kinetic_energy": "O 86%", "motion": "stretches As–O"}, {"frequency_cm-1": 488, "symmetry": "Ag", "relative_intensity": null, "raman_active": true, "kinetic_energy": "O 84%, As 15%", "motion": "stretches As–O"}, {"frequency_cm-1": 494, "symmetry": "Bg", "relative_intensity": null, "raman_active": true, "kinetic_energy": "O 78%, As 22%", "motion": "stretches As–O"}, {"frequency_cm-1": 543, "symmetry": "Au (∥ b)", "relative_intensity": 8, "raman_active": false, "kinetic_energy": "O 90%"}, {"frequency_cm-1": 543, "symmetry": "Ag", "relative_intensity": null, "raman_active": true, "kinetic_energy": "O 75%, As 24%", "motion": "stretches As–O"}, {"frequency_cm-1": 544, "symmetry": "Bu (⊥ b)", "relative_intensity": 6, "raman_active": false, "kinetic_energy": "O 91%", "motion": "stretches As–O"}, {"frequency_cm-1": 545, "symmetry": "Au (∥ b)", "relative_intensity": 0, "raman_active": false, "kinetic_energy": "O 94%"}, {"frequency_cm-1": 546, "symmetry": "Bg", "relative_intensity": null, "raman_active": true, "kinetic_energy": "O 88%"}, {"frequency_cm-1": 547, "symmetry": "Bu (⊥ b)", "relative_intensity": 4, "raman_active": false, "kinetic_energy": "O 98%"}, {"frequency_cm-1": 559, "symmetry": "Ag", "relative_intensity": null, "raman_active": true, "kinetic_energy": "O 82%, As 16%", "motion": "stretches As–O"}, {"frequency_cm-1": 561, "symmetry": "Bg", "relative_intensity": null, "raman_active": true, "kinetic_energy": "O 90%", "motion": "stretches As–O"}, {"frequency_cm-1": 564, "symmetry": "Ag", "relative_intensity": null, "raman_active": true, "kinetic_energy": "O 95%", "motion": "stretches As–O"}, {"frequency_cm-1": 592, "symmetry": "Bg", "relative_intensity": null, "raman_active": true, "kinetic_energy": "O 90%", "motion": "stretches As–O"}, {"frequency_cm-1": 610, "symmetry": "Bu (⊥ b)", "relative_intensity": 4, "raman_active": false, "kinetic_energy": "O 93%", "motion": "stretches As–O"}, {"frequency_cm-1": 612, "symmetry": "Au (∥ b)", "relative_intensity": 1, "raman_active": false, "kinetic_energy": "O 91%", "motion": "stretches As–O"}, {"frequency_cm-1": 630, "symmetry": "Au (∥ b)", "relative_intensity": 20, "raman_active": false, "kinetic_energy": "O 82%, As 18%", "motion": "stretches As–O"}, {"frequency_cm-1": 636, "symmetry": "Bu (⊥ b)", "relative_intensity": 7, "raman_active": false, "kinetic_energy": "O 80%, As 19%", "motion": "stretches As–O"}, {"frequency_cm-1": 691, "symmetry": "Ag", "relative_intensity": null, "raman_active": true, "kinetic_energy": "O 84%", "motion": "stretches As–O"}, {"frequency_cm-1": 696, "symmetry": "Au (∥ b)", "relative_intensity": 1, "raman_active": false, "kinetic_energy": "O 78%, As 21%", "motion": "shifts OH groups"}, {"frequency_cm-1": 696, "symmetry": "Bu (⊥ b)", "relative_intensity": 17, "raman_active": false, "kinetic_energy": "O 78%, As 21%", "motion": "shifts OH groups"}, {"frequency_cm-1": 699, "symmetry": "Bg", "relative_intensity": null, "raman_active": true, "kinetic_energy": "O 83%, As 16%", "motion": "shifts OH groups"}, {"frequency_cm-1": 723, "symmetry": "Ag", "relative_intensity": null, "raman_active": true, "kinetic_energy": "O 90%", "motion": "stretches As–O"}, {"frequency_cm-1": 725, "symmetry": "Bg", "relative_intensity": null, "raman_active": true, "kinetic_energy": "O 93%", "motion": "stretches As–O"}, {"frequency_cm-1": 739, "symmetry": "Ag", "relative_intensity": null, "raman_active": true, "kinetic_energy": "O 85%", "motion": "stretches As–O"}, {"frequency_cm-1": 744, "symmetry": "Au (∥ b)", "relative_intensity": 22, "raman_active": false, "kinetic_energy": "O 75%", "motion": "stretches As–O"}, {"frequency_cm-1": 747, "symmetry": "Bu (⊥ b)", "relative_intensity": 14, "raman_active": false, "kinetic_energy": "O 71%, H 19%", "motion": "stretches As–O"}, {"frequency_cm-1": 776, "symmetry": "Au (∥ b)", "relative_intensity": 2, "raman_active": false, "kinetic_energy": "H 74%, O 22%", "motion": "turns OH groups"}, {"frequency_cm-1": 780, "symmetry": "Ag", "relative_intensity": null, "raman_active": true, "kinetic_energy": "O 76%", "motion": "stretches As–O"}, {"frequency_cm-1": 783, "symmetry": "Bg", "relative_intensity": null, "raman_active": true, "kinetic_energy": "O 83%, As 16%", "motion": "stretches As–O"}, {"frequency_cm-1": 785, "symmetry": "Bu (⊥ b)", "relative_intensity": 16, "raman_active": false, "kinetic_energy": "H 75%, O 21%", "motion": "turns OH groups"}, {"frequency_cm-1": 794, "symmetry": "Ag", "relative_intensity": null, "raman_active": true, "kinetic_energy": "H 76%, O 21%", "motion": "turns OH groups"}, {"frequency_cm-1": 794, "symmetry": "Bg", "relative_intensity": null, "raman_active": true, "kinetic_energy": "H 88%", "motion": "turns OH groups"}, {"frequency_cm-1": 808, "symmetry": "Bu (⊥ b)", "relative_intensity": 19, "raman_active": false, "kinetic_energy": "O 87%", "motion": "stretches As–O"}, {"frequency_cm-1": 818, "symmetry": "Bg", "relative_intensity": null, "raman_active": true, "kinetic_energy": "O 94%", "motion": "stretches As–O"}, {"frequency_cm-1": 823, "symmetry": "Au (∥ b)", "relative_intensity": 2, "raman_active": false, "kinetic_energy": "O 88%", "motion": "stretches As–O"}, {"frequency_cm-1": 851, "symmetry": "Ag", "relative_intensity": null, "raman_active": true, "kinetic_energy": "O 97%", "motion": "stretches As–O"}, {"frequency_cm-1": 851, "symmetry": "Au (∥ b)", "relative_intensity": 0, "raman_active": false, "kinetic_energy": "O 87%", "motion": "stretches As–O"}, {"frequency_cm-1": 855, "symmetry": "Bu (⊥ b)", "relative_intensity": 0, "raman_active": false, "kinetic_energy": "O 93%", "motion": "stretches As–O"}, {"frequency_cm-1": 861, "symmetry": "Bg", "relative_intensity": null, "raman_active": true, "kinetic_energy": "O 84%", "motion": "stretches As–O"}, {"frequency_cm-1": 898, "symmetry": "Au (∥ b)", "relative_intensity": 3, "raman_active": false, "kinetic_energy": "O 81%, As 17%", "motion": "stretches As–O"}, {"frequency_cm-1": 900, "symmetry": "Bg", "relative_intensity": null, "raman_active": true, "kinetic_energy": "O 80%, As 16%", "motion": "stretches As–O"}, {"frequency_cm-1": 902, "symmetry": "Ag", "relative_intensity": null, "raman_active": true, "kinetic_energy": "O 79%, As 18%", "motion": "stretches As–O"}, {"frequency_cm-1": 903, "symmetry": "Bu (⊥ b)", "relative_intensity": 15, "raman_active": false, "kinetic_energy": "O 80%, As 17%", "motion": "stretches As–O"}, {"frequency_cm-1": 1176, "symmetry": "Ag", "relative_intensity": null, "raman_active": true, "kinetic_energy": "H 93%", "motion": "turns OH groups"}, {"frequency_cm-1": 1177, "symmetry": "Au (∥ b)", "relative_intensity": 0, "raman_active": false, "kinetic_energy": "H 92%", "motion": "turns OH groups"}, {"frequency_cm-1": 1184, "symmetry": "Bu (⊥ b)", "relative_intensity": 14, "raman_active": false, "kinetic_energy": "H 92%", "motion": "turns OH groups"}, {"frequency_cm-1": 1185, "symmetry": "Bg", "relative_intensity": null, "raman_active": true, "kinetic_energy": "H 93%", "motion": "turns OH groups"}, {"frequency_cm-1": 3204, "symmetry": "Ag", "relative_intensity": null, "raman_active": true, "kinetic_energy": "H 94%", "motion": "stretches O–H"}, {"frequency_cm-1": 3206, "symmetry": "Au (∥ b)", "relative_intensity": 45, "raman_active": false, "kinetic_energy": "H 94%", "motion": "stretches O–H"}, {"frequency_cm-1": 3217, "symmetry": "Bg", "relative_intensity": null, "raman_active": true, "kinetic_energy": "H 94%", "motion": "stretches O–H"}, {"frequency_cm-1": 3225, "symmetry": "Bu (⊥ b)", "relative_intensity": 100, "raman_active": false, "kinetic_energy": "H 93%", "motion": "stretches O–H"}]}, "structure": {"cell": {"a": 6.073, "b": 9.722, "c": 9.138, "beta": 94.92}, "sites": [["K", "4e", 0.1068, 0.1922, 0.4734], ["H", "4e", 0.0525, 0.5448, 0.2868], ["As", "4e", 0.3422, 0.6119, 0.7558], ["As", "4e", 0.3876, 0.5986, 0.4163], ["O", "4e", 0.1133, 0.56, 0.8228], ["O", "4e", 0.12, 0.6291, 0.3321], ["O", "4e", 0.2985, 0.686, 0.5861], ["O", "4e", 0.335, 0.0698, 0.9948], ["O", "4e", 0.4663, 0.5179, 0.241], ["O", "4e", 0.4902, 0.7325, 0.8621]], "relaxed_in": "r²SCAN", "starting_structure": "a measured one from the Crystallography Open Database"}, "ground_state": {"method": "r²SCAN", "program": "dft", "energy_above_hull_meV_per_atom": 0, "magnetic_order": "none"}, "notes_on_the_results": {"notes": ["The Born charges, as means over directions and each element's atoms, are 1.25 for K, 0.72 for H, 3.87 for As and −1.62 for O. A line's dipole needn't follow from the mean Born charges, since their principal values run from 0.24 to 1.66 for H, from 2.75 to 4.86 for As and from −3.42 to −0.87 for O."]}, "run_times": {"this_property": ["r²SCAN DFPT Γ-point phonons, permittivity and Born charges with their ground state (40 atoms, 20 k-points, further k-points of its own for the field's response): 2.5 min on 16 vCPUs (Intel Xeon)."]}}